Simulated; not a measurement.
{"formula": "ZrSi2", "space_group": "Cmcm", "property": "relaxed structure and ground state", "method": {"name": "vdW-DF3-opt2", "program": "VASP 6.6.1", "in_general": "The crystal is relaxed with density functional theory in VASP, a plane-wave PAW code, using vdW-DF3-opt2, a nonlocal van der Waals functional, with spin. DFT starts from a learned potential's guess (PET-MAD or PET-OMat) where that lies near the starting structure, and from the starting structure too where the guess goes far. A few collinear magnetic orders are tried wherever a moment survives, and the relaxation keeps the starting symmetry unless such an order lowers it. All this is at 0 K, for perfectly ordered crystals, without zero-point energy, spin–orbit coupling or a Hubbard U. VASP gives the energies, forces and stresses, and our own optimiser moves the atoms and the cell, with the stress corrected for the finite cutoff."}, "structure": {"cell": {"a": 3.693, "b": 14.754, "c": 3.67}, "sites": [["Zr", "4c", 0, 0.1055, 0.25], ["Si", "4c", 0, 0.4466, 0.25], ["Si", "4c", 0, 0.7497, 0.25]], "relaxed_in": "vdW-DF3-opt2", "starting_structure": "a measured one from the Crystallography Open Database", "before_relaxation": {"space_group": "Cmcm", "cell": {"a": 3.706, "b": 14.735, "c": 3.672}, "sites": [["Zr", "4c", 0, 0.1054, 0.25], ["Si", "4c", 0, 0.4478, 0.25], ["Si", "4c", 0, 0.7504, 0.25]]}}, "values": {"volume_Å3_per_atom": 16.66, "density_g_per_cm3": 4.9, "formation_energy_eV_per_atom": -0.685, "band_gap_eV": 0.0, "magnetic_order": "none"}, "measured": ["Measured at an unlisted temperature: a = 3.706 Å, b = 14.735 Å and c = 3.672 Å (Zatorska et al., Journal of Alloys and Compounds 346, 154, 2002; COD 1532424). The relaxed volume is 0.3% smaller. In the measured cell, the relaxed fractional coordinates put every atom within 0.02 Å of its measured place."], "notes_on_the_results": {"notes": ["Relaxed ZrSi₂: space group Cmcm, 6 atoms in the primitive cell, 16.66 Å³ per atom, 4.90 g/cm³", "Neighbours: Zr has 10 Si (4 at 2.71, 4 at 2.82 and 2 at 2.98 Å) and 6 Zr (2 at 3.61, 2 at 3.67 and 2 at 3.69 Å). Si1 has 2 Si at 2.42 Å (99° apart) and 6 Zr (4 at 2.71 and 2 at 2.98 Å). Si2 has 4 Si at 2.60 Å and 4 Zr at 2.82 Å.", "Formation energy: −0.685 eV per atom, from hcp Zr (space group P6_3/mmc) and Si (space group Fd-3m).", "Magnetism: no moments. No lower state came from starting with parallel spins.", "Band gap (vdW-DF3-opt2): none, so it is a metal. Its electrons could fill whole bands, but these overlap the next by at least 0.95 eV. The density of states at the Fermi level, averaged over about 0.1 eV, is 0.23 per eV per atom."]}, "run_times": {"this_calculation": ["VASP, vdW-DF3-opt2 single point, 4 runs (6 atoms): from 25 s (48 k-points, spin-polarised, light settings) to 62 s (448 k-points) on 16 vCPUs (AMD EPYC), summing to 2.6 min.", "The learned potential PET-OMat, finite-difference Hessian to precondition DFT's relaxation, 2 runs (6 atoms): 10 to 15 s each on 4 vCPUs (Intel Xeon).", "VASP, vdW-DF3-opt2 relaxation, 2 runs (6 atoms, 4 steps): 84 s (216 k-points) and 2.1 min (448 k-points) on 16 vCPUs.", "VASP, vdW-DF3-opt2 single point with band energies (6 atoms, 448 k-points, bands at 214 k-points): 2.3 min on 16 vCPUs (AMD EPYC).", "Together these used 2.3 vCPU-hours."]}}